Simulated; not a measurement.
{"formula": "AlSb", "space_group": "F-43m", "property": "a dopant's or impurity's charge states, levels and formation energy", "of": {"defect": "Se on Sb's site"}, "series": ["Guests on Sb's site in AlSb (F-43m)", "Se on Sb's site in different crystals"], "results": {"r²SCAN+rVV10": {"method": {"name": "r²SCAN+rVV10 supercell at one k-point, searched from several starting structures in PBEsol, corrected for its size, and set against HSE06's band edges, with the energies of the states that are stable or nearly so from a larger supercell of 128 atoms at four k-points", "program": "VASP 6.6.1 for the supercells and the alignment of the band edges, and our DFT code for the host's permittivities, gap in HSE06 and competing phases, with our own scripts for the search, the relaxations and the size correction", "known_error": "As it's run here, 16 levels of single donors were 0.12 eV from measured ones on average, or 39% of their mean depth. It gave no value for 4 more, which may be the harder ones. The tests of the method as it's run here weren't blind: the calculation, and our rules for which values count, were refined after results on those cases had been seen, though nothing was fitted to them. With earlier builds and no larger supercell, a blind test missed our pass mark on 20 donors, whose depths were 0.15 eV from measured ones on average (75% of the mean depth). Formation energies were checked only for 8 interstitial 3d metals in Si, and were 0.43 eV (16%) from measured ones on average, and mostly too low.", "formation_energies": "They are VASP's, all raised by 0.01 eV, which is our DFT code's difference from it on single points at a charge of +1, each with its own elements. That is because VASP's PAW files here are lighter."}, "values": {"host_band_gap_in_HSE06_eV": 1.76, "stable_charges": [1, 0], "transition_levels": [{"charges": "+1/0", "above_valence_band_eV": 1.56, "below_conduction_band_eV": 0.2}], "formation_energy_with_fermi_level_at_valence_band_top_eV": {"+1": -0.12, "0": 1.44, "-1": 3.42}, "formation_energy_with_fermi_level_in_mid_gap_eV": 0.75, "growth_for_these_energies": {"favours_the_defect": "most", "chemical_potentials_from_elements_at_0_K_eV": {"Se": -1.65, "Sb": -0.48}, "in_equilibrium_with": ["elemental Al", "solid Al₂Se₃ from the Materials Project"]}, "unpaired_electrons": {"+1": 0, "0": 1}, "capture_of_a_carrier": {"check_of_the_relaxation_energy": {"method": "r²SCAN+rVV10 in VASP, on its own structures, corrected for each cell's size", "in_the_first_supercell_at_one_k_point_eV": 0.09, "in_128_atoms_with_four_k_points_eV": 0.04}, "charge_before": 0, "captures": "hole", "zero_phonon_line_eV": 1.56, "relaxation_energy_eV": 0.09, "mean_phonon_energy_meV": null, "huang_rhys_factor": null, "classical_barrier_to_nonradiative_capture_eV": null, "emission_peak_if_radiative_eV": 1.47, "emission_width_at_300_K_eV": 0.16}}, "bader_charges": {"method": "Bader's partition of r²SCAN+rVV10's density in our DFT code, on VASP's structures and spins, in units of e. They are usually much smaller than formal charges.", "by_the_cell's_charge": {"+1": {"guest": -1.54, "atom_that_it_replaces": -1.84, "nearest_neighbours": [{"element": "Al", "count": 4, "mean_charge": 1.85, "in_the_perfect_crystal": 1.84}]}, "0": {"guest": -1.59, "atom_that_it_replaces": -1.84, "nearest_neighbours": [{"element": "Al", "count": 4, "mean_charge": 1.8, "in_the_perfect_crystal": 1.84}]}}}, "second_code": {"method": "Our DFT code repeated the stable states in r²SCAN+rVV10 as single points on VASP's structures and spins, with its own PAW files and its own energies of the elements. It then searched each for a lower electronic state, with the spin free and the atoms held. The structures, the band edges, any change in a larger supercell and any hydrogen-like estimate are taken from the first calculation, so those aren't checked.", "levels_above_valence_band": {"(+1/0)": {"VASP_eV": 1.56, "dft_eV": 1.58, "difference_as_percent_of_the_gap": 1.3}}, "formation_energy_from_the_elements_in_mid_gap": {"VASP_eV": -0.43, "dft_eV": -0.42, "difference_as_percent": 2.8}, "search_by_charge": {"+1": "It found no state more than 0.05 eV lower.", "0": "It found no state more than 0.05 eV lower."}}, "g0w0": {"method": "Our DFT code ran G₀W₀ from r²SCAN, without spin–orbit coupling, on the host's own cell, with a k-mesh of 4×4×4, and on the defect's closed shells, with the supercell's 54 sites and one k-point. A closed shell's quasiparticle gives the level with the atoms held, and our own code corrects that for the cell's size, taking its charge as a point. VASP's energy of the relaxation that follows is added where an electron leaves, and subtracted where one arrives. A level that takes several electrons at once is the mean of its steps. These levels weren't converged in the cell's size or checked against measurements, and a d or f level can depend strongly on the functional from which G₀W₀ starts.", "host's_gap_eV": 1.95, "levels": {"(+1/0)": {"r²SCAN+rVV10's_level_as_percent_of_HSE06's_gap": 89, "G₀W₀'s_level_above_its_valence_band_eV": 1.7, "as_percent_of_its_gap": 87, "steps": [{"from_charge": 1, "to_charge": 0, "G₀W₀'s_level_with_the_atoms_held_eV": 1.72, "r²SCAN+rVV10's_relaxation_energy_eV": 0.08, "change_in_a_larger_supercell_eV": 0.06}]}}}}, "HSE06": {"method": {"name": "HSE06 supercell at one k-point, with the atoms relaxed from where r²SCAN+rVV10 left them after a search in PBEsol, and corrected for its size, with r²SCAN+rVV10's changes of energy in a larger supercell of 128 atoms at four k-points", "program": "Our DFT code, after the semilocal runs in VASP 6.6.1, with our own scripts for the search, the relaxations and the size correction", "known_error": "As it's run here, 19 levels of single donors were 0.10 eV from measured ones on average, or 32% of their mean depth. It gave no value for 1 more, which may be the harder ones. The tests of the method as it's run here weren't blind: the calculation, and our rules for which values count, were refined after results on those cases had been seen, though nothing was fitted to them. With an earlier build of VASP, no larger supercell and the atoms held, a blind test missed our pass mark on 20 donors, whose depths were 0.13 eV from measured ones on average (59% of the mean depth)."}, "values": {"host_band_gap_eV": 1.76, "stable_charges": [1, 0], "transition_levels": [{"charges": "+1/0", "above_valence_band_eV": 1.56, "below_conduction_band_eV": 0.2}], "capture_of_a_carrier": {"check_of_the_relaxation_energy": {"method": "r²SCAN+rVV10 in VASP, on its own structures, corrected for each cell's size", "in_the_first_supercell_at_one_k_point_eV": 0.09, "in_128_atoms_with_four_k_points_eV": 0.04}, "charge_before": 0, "captures": "hole", "zero_phonon_line_eV": 1.56, "relaxation_energy_eV": 0.1, "mean_phonon_energy_meV": null, "huang_rhys_factor": null, "classical_barrier_to_nonradiative_capture_eV": null, "emission_peak_if_radiative_eV": 1.46, "emission_width_at_300_K_eV": 0.17}}}, "DD-RSH-CAM": {"method": {"name": "DD-RSH-CAM supercell at one k-point, with the atoms relaxed from where r²SCAN+rVV10 left them after a search in PBEsol, and corrected for its size, with r²SCAN+rVV10's changes of energy in a larger supercell of 128 atoms at four k-points", "program": "Our DFT code, after the semilocal runs in VASP 6.6.1, with our own scripts for the search, the relaxations and the size correction", "known_error": "As it's run here, 20 levels of single donors were 0.15 eV from measured ones on average, or 50% of their mean depth, and mostly too deep. The tests of the method as it's run here weren't blind: the calculation, and our rules for which values count, were refined after results on those cases had been seen, though nothing was fitted to them. With an earlier build of VASP, no larger supercell and the atoms held, a blind test missed our pass mark on 17 donors, whose depths were 0.19 eV from measured ones on average (79% of the mean depth)."}, "values": {"host_band_gap_eV": 1.79, "stable_charges": [1, 0], "transition_levels": [{"charges": "+1/0", "above_valence_band_eV": 1.55, "below_conduction_band_eV": 0.24}], "capture_of_a_carrier": {"check_of_the_relaxation_energy": {"method": "r²SCAN+rVV10 in VASP, on its own structures, corrected for each cell's size", "in_the_first_supercell_at_one_k_point_eV": 0.09, "in_128_atoms_with_four_k_points_eV": 0.04}, "charge_before": 0, "captures": "hole", "zero_phonon_line_eV": 1.55, "relaxation_energy_eV": 0.09, "mean_phonon_energy_meV": null, "huang_rhys_factor": null, "classical_barrier_to_nonradiative_capture_eV": null, "emission_peak_if_radiative_eV": 1.46, "emission_width_at_300_K_eV": 0.16}}}}, "agreement": "The functionals r²SCAN+rVV10, HSE06 and DD-RSH-CAM agree that this defect can turn positive (a donor level), and that it is stable at a charge of +1 and 0. A level counts here however deep it is, and needn't dope the crystal. The one level that can be compared is (+1/0): r²SCAN+rVV10, HSE06 and DD-RSH-CAM put it 89%, 89% and 87% of the way up their gaps, and differ by 2% of the gap. These results aren't independent: the hybrids start from r²SCAN+rVV10's structures and spins, or from each other's, and try no other charge, and r²SCAN+rVV10 takes HSE06's band edges.", "formation_energy_from_the_elements_in_mid_gap": {"about": "The guest comes from its element at 0 K, and any atom that it replaces returns to its own, so no compound limits their chemical potentials. The Fermi level is in the middle of HSE06's gap, and each method has its own lowest charge there. The elements have r²SCAN's structures and magnetic orders in each method, but for weak moments and moves worth under 0.05 eV, and any change that r²SCAN found in a larger supercell is added in each. Unless it's noted otherwise, the r²SCAN and rev-vdW-DF2 values are VASP's, shifted by our DFT code's difference from it on single points in r²SCAN. The HSE06 value comes from the same code and supercells as its levels, with no dispersion forces. The rev-vdW-DF2 value comes from single points in VASP on r²SCAN's structures and spins, at each charge within 0.5 eV of the lowest in r²SCAN. HSE06's and rev-vdW-DF2's formation energies haven't been checked against measurements.", "r²SCAN+rVV10": {"program": "VASP, shifted towards our DFT code", "charge": 1, "energy_eV": -0.42}, "HSE06": {"program": "our DFT code", "charge": 1, "energy_eV": -0.31, "by_charge_with_fermi_level_at_valence_band_top_eV": {"+1": -1.19, "0": 0.37}}, "rev-vdW-DF2": {"program": "VASP, shifted towards our DFT code", "charge": 1, "energy_eV": -0.49}, "agreement": {"on_the_sign": "they agree", "spread_eV": 0.18, "spread_as_percent_of_the_mean_size": 44}}, "explaining_quantities": {"about": "These are for the first supercell, and the charges that came out stable, except those whose energy is only an estimate. Each functional relaxes from the last one's structure, and stops once it's predicted to gain under 8 meV more (16 in r²SCAN, after its first step), so distances may be a few hundredths of an Å off its own minimum, or still the last one's. One k-point can split bonds that should be equal, by as much as 6% for a soft centre in a narrow gap, and so a splitting of that size doesn't show a real distortion. A guest's move off its site may be false too. Orbitals are Kohn–Sham ones at the supercell's one k-point, which misses the band edges, and count from that functional's own valence-band top with no correction for the cell's charge, so they aren't transition levels. The nearest atoms needn't all be bonded.", "host_band_edges_on_r²SCAN+rVV10's_structure_with_the_mean_potentials_aligned": {"r²SCAN+rVV10": {"valence_band_top_eV": 0.0, "conduction_band_bottom_eV": 1.42}, "HSE06": {"valence_band_top_eV": -0.26, "conduction_band_bottom_eV": 1.49}}, "host_static_permittivity_in_r²SCAN_principal_values": [11.5, 11.5, 11.5], "r²SCAN+rVV10": {"moments_and_shares": "within VASP's atomic spheres", "nearest_atoms_of_the_replaced_atom_Å": {"Al": [2.67, 2.67, 2.67, 2.67]}, "by_charge": {"+1": {"no_atom_moved_in_this_functional": true, "nearest_atoms_Å": {"Al": [2.61, 2.63, 2.63, 2.65]}, "guest_off_its_site_Å": 0.01, "largest_move_of_a_host_atom_Å": 0.05, "the_cell's_moment_μB": 0, "highest_filled_orbital": {"eV": -0.16, "percent_on_the_guest": 1}, "lowest_empty_orbital": {"eV": 1.41, "percent_on_the_guest": 18}}, "0": {"no_atom_moved_in_this_functional": true, "nearest_atoms_Å": {"Al": [2.59, 2.59, 2.61, 2.62]}, "guest_off_its_site_Å": 0.02, "largest_move_of_a_host_atom_Å": 0.09, "the_cell's_moment_μB": 1, "moment_on_the_guest_μB": 0.04, "highest_filled_orbital": {"eV": 1.29, "percent_on_the_guest": 18}, "lowest_empty_orbital": {"eV": 1.65, "percent_on_the_guest": 16}}}}, "HSE06": {"moments_and_shares": "Hirshfeld's and Voronoi's, in our DFT code", "nearest_atoms_of_the_replaced_atom_Å": {"Al": [2.67, 2.67, 2.67, 2.67]}, "by_charge": {"+1": {"no_atom_moved_in_this_functional": true, "nearest_atoms_Å": {"Al": [2.61, 2.63, 2.63, 2.65]}, "guest_off_its_site_Å": 0.01, "largest_move_of_a_host_atom_Å": 0.05, "the_cell's_moment_μB": 0, "highest_filled_orbital": {"eV": -0.21, "percent_on_the_guest": 1}, "lowest_empty_orbital": {"eV": 1.77, "percent_on_the_guest": 10}}, "0": {"no_atom_moved_in_this_functional": true, "nearest_atoms_Å": {"Al": [2.59, 2.59, 2.61, 2.62]}, "guest_off_its_site_Å": 0.02, "largest_move_of_a_host_atom_Å": 0.09, "the_cell's_moment_μB": 1, "moment_on_the_guest_μB": 0.11, "highest_filled_orbital": {"eV": 1.45, "percent_on_the_guest": 10}, "lowest_empty_orbital": {"eV": 1.98, "percent_on_the_guest": 8}}}}, "DD-RSH-CAM": {"moments_and_shares": "Hirshfeld's and Voronoi's, in our DFT code", "nearest_atoms_of_the_replaced_atom_Å": {"Al": [2.67, 2.67, 2.67, 2.67]}, "by_charge": {"+1": {"no_atom_moved_in_this_functional": true, "nearest_atoms_Å": {"Al": [2.61, 2.63, 2.63, 2.65]}, "guest_off_its_site_Å": 0.01, "largest_move_of_a_host_atom_Å": 0.05, "the_cell's_moment_μB": 0, "highest_filled_orbital": {"eV": -0.2, "percent_on_the_guest": 1}, "lowest_empty_orbital": {"eV": 1.82, "percent_on_the_guest": 9}}, "0": {"no_atom_moved_in_this_functional": true, "nearest_atoms_Å": {"Al": [2.59, 2.59, 2.61, 2.62]}, "guest_off_its_site_Å": 0.02, "largest_move_of_a_host_atom_Å": 0.09, "the_cell's_moment_μB": 1, "moment_on_the_guest_μB": 0.11, "highest_filled_orbital": {"eV": 1.39, "percent_on_the_guest": 10}, "lowest_empty_orbital": {"eV": 2.01, "percent_on_the_guest": 8}}}}}, "structure": {"host": {"relaxed_in": "r²SCAN+rVV10", "relaxed_by": "our DFT code", "cell": {"a": 6.158}, "sites": [["Al", "4a", 0, 0, 0], ["Sb", "4c", 0.25, 0.25, 0.25]], "starting_structure": "a measured one from the Crystallography Open Database"}, "defect_in_r²SCAN+rVV10": {"supercell_vectors_Å": [[9.237, 0.0, -9.237], [0.0, 9.237, -9.237], [9.237, 9.237, 0.0]], "the_16_nearest_atoms_from_the_guest_by_charge_Å": {"+1": [["Al", -1.51, -1.5, -1.51], ["Al", 1.52, -1.5, 1.52], ["Al", 1.52, 1.53, -1.51], ["Al", -1.52, 1.54, 1.53], ["Sb", -3.06, -3.05, 0.01], ["Sb", 0.02, -3.06, -3.06], ["Sb", -0.01, -3.05, 3.06], ["Sb", 3.07, -3.05, -0.01], ["Sb", -3.06, 0.03, -3.07], ["Sb", 3.07, 0.0, -3.06], ["Sb", -3.06, 0.0, 3.07], ["Sb", 3.07, 0.03, 3.07], ["Sb", -0.01, 3.08, -3.07], ["Sb", -3.07, 3.08, -0.02], ["Sb", 3.07, 3.08, 0.02], ["Sb", 0.02, 3.08, 3.07]], "0": [["Al", 1.5, -1.5, 1.49], ["Al", -1.5, -1.49, -1.49], ["Al", 1.53, 1.47, -1.53], ["Al", -1.54, 1.47, 1.53], ["Sb", -3.06, -3.05, 0.01], ["Sb", 0.0, -3.04, 3.07], ["Sb", 0.01, -3.05, -3.06], ["Sb", 3.07, -3.04, -0.01], ["Sb", 3.06, 0.03, 3.06], ["Sb", -3.06, 0.03, -3.06], ["Sb", 3.06, 3.07, -0.02], ["Sb", -0.02, 3.07, 3.06], ["Sb", 0.02, 3.08, -3.06], ["Sb", -3.06, 3.08, 0.02], ["Sb", 3.09, 0.02, -3.08], ["Sb", -3.08, 0.02, 3.09]]}}}, "notes": {"on all the methods": ["Charges from +1 to −1 were calculated, in a supercell of 54 atoms whose images lie 13.1 Å apart. There, at one mean-value k-point, away from Γ, VASP relaxed 21 defect structures with PBEsol, and then, with r²SCAN+rVV10, the best at each charge that the defect held. A relaxation stops, often at its first step in the second functional, once it is predicted to gain under 4 meV more in the first or 8 meV in the second (16 after its first step), and that gain is counted. One that runs out of steps may have up to 50 meV left. The size correction (after Kumagai and Oba) uses a static permittivity of 11.5. Of the structures in PBEsol, 12 began from random distortions, at charges of +1, 0 and −1. Where PBEsol left other forms near the best there, the lowest few were relaxed in r²SCAN+rVV10 too. That stage found no clearly lower state that is counted.", "Only the nearest neighbours are listed, so longer bonds may be left out.", "Every value leaves out spin–orbit coupling, which in r²SCAN+rVV10 narrows the host's gap by 0.21 eV (14%).", "The host was relaxed with its symmetry kept. On a coarser k-mesh that both codes took, VASP's gap with the supercell's PAW files differs from our DFT code's in HSE06 by +0.052 eV (+3.0%), and in DD-RSH-CAM by +0.204 eV (+11.4%). The conduction-band bottom is set by our DFT code's gap, so depths below it from VASP's cells would change by as much against VASP's own.", "DD-RSH-CAM's share of exact exchange comes from the electronic permittivity in r²SCAN, and wasn't made self-consistent. Fitted to the screening in the random-phase approximation on r²SCAN's bands, its inverse range is 1.14 Å⁻¹.", "The search can still miss a lower structure. In 91 settled defects of a random sample, twelve further random starting structures at each charge that they held lowered the least energy at some Fermi level by over 0.1 eV in 11, in r²SCAN's first supercell. The median of those falls was 0.4 eV (17% of the gap), and the largest 1.9 eV. Counting unstable charges too, 27 of 424 states fell by over 0.1 eV. This record's values include no such further random structures.", "To scale any error here, 0.1 eV is 5.7% of this crystal's gap in HSE06. The tests and other runs of ours that the methods' notes cite mostly used earlier builds of the programs."], "on r²SCAN+rVV10": ["Aligned by the mean electrostatic potential, HSE06's valence-band top lies 0.26 eV below r²SCAN+rVV10's, and its conduction-band bottom 0.07 eV above r²SCAN+rVV10's, whose gap is 1.42 eV with the supercell's settings. Unless it is said below, a deep level stays put while those edges move, so its depth changes by that edge's shift.", "With r²SCAN+rVV10, VASP also relaxed the states that are stable or nearly so in a larger supercell, of 128 atoms whose images lie 17.4 Å apart, and corrected them likewise. That changed their energies by −0.03 eV at +1 and +0.03 eV at 0. In that cell they and the perfect crystal were last relaxed with four k-points in place of one, which by itself changed their energies by up to 0.02 eV. One more state was run in that cell, but at a charge of −1, a carrier that was held in the first cell didn't stay localised there by our test, which can be too strict, so its energy is less sure. The results include those changes, while the structures and the relaxation that follows a capture are the first cell's. Any other charge takes the change of the nearest one that was repeated. Counting from the valence-band top, the first cell alone gave (+1/0) at 1.50 eV.", "No negative state was found to be stable in the gap (though the crossing (0/−1) lies only 0.22 eV inside the conduction band).", "At a charge of +1, it has 4 Al at 2.61 to 2.65 Å, where Sb had 4 Al at 2.67 Å. At a charge of 0, with one unpaired electron and 63% of the atoms' spin on three Al and one Se, it has 4 Al at 2.59 to 2.62 Å, where Sb had 4 Al at 2.67 Å.", "At a charge of 0 the defect can capture a hole from the valence-band top, which frees 1.56 eV. The atoms then move, by 1.4 amu^½ Å in mass-weighted distance, and give 0.09 eV to phonons, so the emission peaks at 1.47 eV. Of that relaxation, 0.02 eV is the correction for the cell's size, mostly for the ions' polarisation beyond it. The motion and its forces are only those within the cell. They relax too little within the cell for the phonons' energy to be told from noise, but by a classical estimate the band is 0.16 eV wide at half its height at 300 K. As it came, that energy is 32 meV, for a Huang–Rhys factor of 3.0, which is only for information. The two states' parabolas cross 5.7 eV up, which is the classical barrier to capture without light. Any error in HSE06's gap passes into these energies. With so little relaxation the barrier can't be told from noise either. In our tests of an earlier version of this method in GaN, emission peaks were 0.15 to 0.9 eV too low, or 4 to 26% of its gap.", "These further numbers aren't settled. At a charge of 0 the search for a trapped electron found one that is bound by 0.33 eV, but only 18% of it lies on its leading atom. The distortion that traps the electron costs 0.09 eV, so that its light would peak at 1.34 eV.", "With the Fermi level less than 0.12 eV above the valence-band top its energy is below zero, so it would form until it had pushed the Fermi level back.", "The chemical potentials rest on energies at 0 K in r²SCAN+rVV10, by our DFT code, of the elements, the host and any competing phases, each relaxed within its symmetry and searched for lower magnetic states in small cells. Those phases were picked from lists of known and predicted crystals by earlier calculations and learned potentials' estimates, so one may have been missed. Unmeasured cells that seem to be only the host with a little of the guest weren't counted."], "on HSE06": ["Our DFT code then relaxed the perfect cell and three of the defect's structures in HSE06, on the same lattice but without dispersion forces. The perfect cell's atoms hardly moved. The valence-band top is the perfect cell's highest level, moved by HSE06's step from its k-point to the true top, and the gap of 1.8 eV is HSE06's by our DFT code.", "At each structure's end our DFT code searched for a lower electronic state, with the net spin free. The atoms were held in that search, so it can miss a state that is lower only once they have moved. For the states that count it found none more than 0.03 eV lower.", "With r²SCAN+rVV10, VASP also relaxed the states that are stable or nearly so in a larger supercell, of 128 atoms whose images lie 17.4 Å apart, and corrected them likewise. That changed their energies by −0.03 eV at +1 and +0.03 eV at 0. In that cell they and the perfect crystal were last relaxed with four k-points in place of one, which by itself changed their energies by up to 0.02 eV. One more state was run in that cell, but at a charge of −1, a carrier that was held in the first cell didn't stay localised there by our test, which can be too strict, so its energy is less sure. HSE06 wasn't run in that cell, and its energies at those charges are given the same changes. Any other charge takes the change of the nearest one that was repeated.", "As the Fermi level rises through the gap, the defect's charge goes from +1 to 0. (+1/0) lies 1.56 eV above the valence-band top and 0.20 eV below the conduction-band bottom. No negative state was found to be stable in the gap (though the crossing (0/−1) lies only 0.19 eV inside the conduction band).", "Counting from the valence-band top, the study from r²SCAN+rVV10's energies, in the same gap, has (+1/0) at 1.56 eV.", "At a charge of +1, it has 4 Al at 2.61 to 2.65 Å, where Sb had 4 Al at 2.67 Å. At a charge of 0, with one unpaired electron and 57% of the atoms' spin on three Al, one Se and two Sb, it has 4 Al at 2.59 to 2.62 Å, where Sb had 4 Al at 2.67 Å.", "The defect's own relaxation in HSE06 gained 0.00 eV at +1, 0.00 eV at 0 and 0.00 eV at −1.", "At a charge of 0 the defect can capture a hole from the valence-band top, which frees 1.56 eV. The atoms then move, by 1.4 amu^½ Å in mass-weighted distance, and give 0.10 eV to phonons, so the emission peaks at 1.46 eV. Of that relaxation, 0.03 eV is the correction for the cell's size, mostly for the ions' polarisation beyond it. The motion and its forces are only those within the cell. They relax too little within the cell for the phonons' energy to be told from noise, but by a classical estimate the band is 0.17 eV wide at half its height at 300 K. As it came, that energy is 32 meV, for a Huang–Rhys factor of 3.1, which is only for information. The two states' parabolas cross 5.4 eV up, which is the classical barrier to capture without light. Any error in HSE06's gap passes into these energies. With so little relaxation the barrier can't be told from noise either. This hybrid's light, as it's calculated here, wasn't checked against measurement."], "on DD-RSH-CAM": ["Our DFT code then relaxed the perfect cell and three of the defect's structures in DD-RSH-CAM, on the same lattice but without dispersion forces. The perfect cell's atoms hardly moved. The valence-band top is the perfect cell's highest level, moved by DD-RSH-CAM's step from its k-point to the true top, and the gap of 1.8 eV is DD-RSH-CAM's by our DFT code. DD-RSH-CAM's share of exact exchange falls from 100% at short range to 10% at long range, which is the inverse of the crystal's electronic permittivity, and is half way between at 0.4 Å.", "At each structure's end our DFT code searched for a lower electronic state, with the net spin free. The atoms were held in that search, so it can miss a state that is lower only once they have moved. For the states that count it found none more than 0.03 eV lower.", "With r²SCAN+rVV10, VASP also relaxed the states that are stable or nearly so in a larger supercell, of 128 atoms whose images lie 17.4 Å apart, and corrected them likewise. That changed their energies by −0.03 eV at +1 and +0.03 eV at 0. In that cell they and the perfect crystal were last relaxed with four k-points in place of one, which by itself changed their energies by up to 0.02 eV. One more state was run in that cell, but at a charge of −1, a carrier that was held in the first cell didn't stay localised there by our test, which can be too strict, so its energy is less sure. DD-RSH-CAM wasn't run in that cell, and its energies at those charges are given the same changes. Any other charge takes the change of the nearest one that was repeated.", "As the Fermi level rises through the gap, the defect's charge goes from +1 to 0. (+1/0) lies 1.55 eV above the valence-band top and 0.24 eV below the conduction-band bottom. No negative state was found to be stable in the gap (though the crossing (0/−1) lies only 0.13 eV inside the conduction band).", "Counting from the valence-band top, the study from r²SCAN+rVV10's energies, in HSE06's gap of 1.8 eV, has (+1/0) at 1.56 eV. That puts (+1/0) 0.19 eV below HSE06's conduction-band bottom.", "At a charge of +1, it has 4 Al at 2.61 to 2.65 Å, where Sb had 4 Al at 2.67 Å. At a charge of 0, with one unpaired electron and 56% of the atoms' spin on three Al, one Se and two Sb, it has 4 Al at 2.59 to 2.62 Å, where Sb had 4 Al at 2.67 Å.", "The defect's own relaxation in DD-RSH-CAM gained 0.00 eV at +1, 0.00 eV at 0 and 0.00 eV at −1.", "At a charge of 0 the defect can capture a hole from the valence-band top, which frees 1.55 eV. The atoms then move, by 1.4 amu^½ Å in mass-weighted distance, and give 0.09 eV to phonons, so the emission peaks at 1.46 eV. Of that relaxation, 0.03 eV is the correction for the cell's size, mostly for the ions' polarisation beyond it. The motion and its forces are only those within the cell. They relax too little within the cell for the phonons' energy to be told from noise, but by a classical estimate the band is 0.16 eV wide at half its height at 300 K. As it came, that energy is 32 meV, for a Huang–Rhys factor of 2.9, which is only for information. The two states' parabolas cross 5.7 eV up, which is the classical barrier to capture without light. Any error in DD-RSH-CAM's gap passes into these energies. With so little relaxation the barrier can't be told from noise either. This hybrid's light, as it's calculated here, wasn't checked against measurement."]}, "run_times": ["HSE06 single point, with a search for lower states, in our DFT code, 2 runs (54 atoms): 78 to 125 s each on 8 vCPUs (AMD EPYC).", "HSE06 relaxation, with a search for lower states, in our DFT code, 4 runs (54 atoms): 87 to 961 s each on 8 vCPUs (AMD EPYC, Intel Xeon).", "HSE06 band edges of the host in our DFT code (2 atoms): 5 s on 16 vCPUs (AMD EPYC).", "DD-RSH-CAM single point, with a search for lower states, in our DFT code, 2 runs (54 atoms): 146 to 158 s each on 8 vCPUs (AMD EPYC, Intel Xeon).", "DD-RSH-CAM relaxation, with a search for lower states, in our DFT code, 4 runs (54 atoms): 109 to 689 s each on 8 vCPUs (AMD EPYC, Intel Xeon).", "DD-RSH-CAM band edges of the host in our DFT code (2 atoms): 6 s on 16 vCPUs (AMD EPYC).", "HSE06 single point of a reference in our DFT code, 2 runs (2 to 3 atoms): 17 to 18 s each on 8 vCPUs (AMD EPYC).", "r²SCAN+rVV10 single point, with a search for lower states, in our DFT code, 3 runs (54 atoms): 38 to 181 s each on 8 vCPUs (AMD EPYC, Intel Xeon).", "r²SCAN+rVV10 single point of a reference in our DFT code, 2 runs (2 to 3 atoms): 3 to 10 s each on 8 vCPUs (AMD EPYC).", "G₀W₀ of the host in our DFT code (2 atoms): 9 s on 16 vCPUs (AMD EPYC).", "G₀W₀ of a doped supercell in our DFT code (54 atoms): 75 s on 16 vCPUs (AMD EPYC)."]}